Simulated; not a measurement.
{"material": "amorphous Mo₇₂Al₂₈", "nominal_atomic_percent": {"Al": 28.0, "Mo": 72.0}, "how_its_cells_were_made": "The learned potential PET-MAD-S 1.6 cooled 6 melts of about 100 atoms (starting temperature 2300 to 2600 K) at 26 to 87 K/ps, with its pressure corrected to DFT's, to 45% of their starting temperature, and then to 300 K in a few ps. VASP, in r²SCAN at one k-point, without spin, then relaxed each glass's atoms and volume at 0 K. So fast a quench leaves more disorder than a real glass has, and the composition may really crystallise or unmix.", "cells": 6, "density": {"method": "The volume that VASP's r²SCAN gave after the learned potential's quench.", "known_error": "Against 31 measured amorphous metals it was 3% high on average, and its root-mean-square error in a change was 9%.", "g_per_cm3": 8.09}, "resistivity": {"method": "Calculated by the Kubo–Greenwood formula, in r²SCAN without spin, by our plane-wave PAW DFT code, at 500 eV on a shifted 3×3×3 mesh. The formula's delta function is broadened to a half-width of 0.1 eV at 1/e of its height. The cells' conductivities are averaged over the axes and then over the cells. The structure is VASP's relaxed one, with no thermal motion, so the temperature enters only by the Fermi function. Spin–orbit coupling, localisation beyond the cell, and a real sample's impurities, voids and surfaces are left out.", "known_error": "It narrowly missed our bar on 93 measured amorphous metals with under 40% of Mn, Fe and Co. It was about 10% low on average, and the root-mean-square error of the logarithm was 26% (32% among films), against 53% for one constant. By a split made afterwards, the 71 that are based on transition metals give 21% against 28%, with 83% of clearly different pairs in the right order, where our bar is 85%. All ten that measure over 300 µΩ cm came out at 0.4 to 0.7 of that. Only one of the 93 held nitrogen, and none was a boride or phosphide of an early transition metal.", "numerical_tests": "In tests on other cells, a 4×4×4 mesh moved seven resistivities by −2 to +7%. In PBEsol, 200 atoms moved three glasses' by about 1%, and raised a better conductor's by 19%. Our own sum on VASP's matrix elements agreed within 3% in three cells, in r²SCAN and PBEsol.", "cautions": ["Some of these results are doubtful; see the notes after them."], "at_300_k_microohm_cm": 145.0, "its_standard_error_over_the_cells": 4.0, "by_cell_microohm_cm": {"1": 135.0, "2": 159.0, "3": 153.0, "4": 136.0, "5": 150.0, "6": 138.0}, "at_other_broadenings_microohm_cm": {"0.05 eV": 150.0, "0.2 eV": 142.0, "0.4 eV": 135.0}, "notes_on_the_results": {"cautions": ["In cells 5 and 6, Bragg reflections are stronger than in most of our glasses, and such partial order can lower the resistivity.", "In cells 2, 3 and 5, the program found no broadening at which the conductivity is level at 300 K.", "Among the checked alloys that were calculated at 100 to 200 µΩ cm, one constant did as well as this method (22%), so a small difference from another such alloy may not be real."]}}, "thermal_conductivity": {"method": "The electrons' part is from the same Kubo–Greenwood sums, in r²SCAN without spin, by our plane-wave PAW DFT code. The vibrations' part is by the harmonic theory of Allen and Feldman, in r²SCAN without spin, by our plane-wave PAW DFT code. That relaxed the atoms of cells 1 and 2 again, and found the force constants by perturbation theory, at 500 eV and Γ with the levels smeared by 0.2 eV. They were interpolated to 4×4×4 wavevectors, and the theory's delta function was given a standard deviation of 0.62 meV. The structure is frozen at every temperature. Anharmonicity and the long free paths of sound waves are left out.", "known_error": "It failed our check on 17 totals from laboratories, with a root-mean-square error of the logarithm of 44%, against 42% for a guess from one resistivity for all. Without one paper's three Fe–Sn films, whose values are indirect, those are 27 and 39%. By a split made afterwards, the seven non-magnetic ones, all bulk glasses of Zr or Pd, give 9 and 15%, but are too few to judge by. The electrons' part has the resistivity's error. In five non-magnetic glasses the vibrations' part was 0.4 to 0.8 of what the measured total leaves after the Wiedemann–Franz law. Only room temperature was compared.", "total_at_300_k_w_per_m_k": 5.68, "electrons_part_at_300_k_w_per_m_k": 5.01, "their_lorenz_number_v2_per_k2": 2.42e-08, "vibrations_part_at_300_k_w_per_m_k": 0.67, "total_by_temperature_w_per_m_k": {"100 K": 2.2, "150 K": 3.12, "200 K": 3.99, "250 K": 4.84, "300 K": 5.68, "400 K": 7.38, "500 K": 9.11, "600 K": 10.9}}, "thermopower": {"method": "The same Kubo–Greenwood sums, in r²SCAN without spin, by our plane-wave PAW DFT code.", "known_error": "It isn't converged in the mesh or the broadening, and halving or doubling that flipped its sign in about a third of 270 alloys. In three papers' nine glasses, eight of them based on Ca or Ga, its sign was right, and its root-mean-square error was 4 µV/K, against 6 for guessing zero. It didn't follow their changes with composition.", "at_300_k_microvolt_per_k": 0.2, "its_standard_error_over_the_cells": 1.0, "at_other_broadenings_microvolt_per_k": {"0.05 eV": 0.6, "0.2 eV": -0.2}}, "density_of_states": {"method": "Our sums over the same levels, in r²SCAN without spin, by our plane-wave PAW DFT code, each broadened by exp(−x²/s²) with s = 0.15 eV, and counting both spins.", "known_error": "It wasn't checked against measurements. A measured Sommerfeld coefficient is larger than the bare one, by the electrons' coupling to vibrations and spins.", "at_the_fermi_level_per_ev_and_atom": 0.65, "bare_sommerfeld_coefficient_mj_per_k2_and_mole_of_atoms": 1.5, "by_depth_below_the_fermi_level_per_ev_and_atom": {"0.5 eV": 0.76, "1 eV": 0.87, "1.5 eV": 0.97, "2 eV": 1.08, "2.5 eV": 1.14, "3 eV": 1.07, "3.5 eV": 0.93, "4 eV": 0.86, "4.5 eV": 0.74, "5 eV": 0.41, "5.5 eV": 0.14, "6 eV": 0.23, "6.5 eV": 0.21, "7 eV": 0.19, "7.5 eV": 0.15, "8 eV": 0.11}}, "thermodynamics": {"method": "Our harmonic sums over the modes of cells 1 and 2, in r²SCAN without spin, by our plane-wave PAW DFT code, at constant volume and with no part for electrons or spins.", "known_error": "They weren't checked against measurements. They leave out anharmonicity, expansion, the glass transition and the configurational entropy.", "heat_capacity_j_per_g_k": {"100 K": 0.177, "150 K": 0.237, "200 K": 0.269, "250 K": 0.287, "300 K": 0.297, "400 K": 0.309, "500 K": 0.315, "600 K": 0.318}, "vibrational_entropy_at_300_k_j_per_k_and_mole_of_atoms": 29.8, "zero_point_energy_mev_per_atom": 37.5}, "notes_on_the_results": {"remarks": ["3 of the 6 melts showed Bragg peaks at first, and ended amorphous only when cooled again, faster."]}, "run_times": ["r²SCAN ground state and Kubo–Greenwood sums in our DFT code, 6 runs (100 atoms): 180 to 216 s each on 16 vCPUs (AMD EPYC).", "r²SCAN relaxation, perturbation theory and Allen–Feldman sums in our DFT code, 2 runs (100 atoms): 652 to 665 s each on 16 vCPUs (AMD EPYC)."]}